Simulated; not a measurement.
{"formula": "Ni6IrZn", "space_group": "P4/mmm", "property": "relaxed structure and formation energy", "method": {"name": "r²SCAN", "program": "dft", "known_error": "On magnetic metals in our tests, it missed measured formation enthalpies by 0.08 eV per atom and volumes by 2% on average. Its competing phases and elements may have used any of our builds. Put on one zero, their energies agreed within 0.13 meV per atom in nine of ten, but about one magnetic run in fifty ended in another state."}, "notes": ["A learned potential took the relaxation's first steps, and DFT finished it. No distortion of lower symmetry was looked for, except any that an order of spins or orbitals brings, so the crystal may be unstable against one.", "The values with spin–orbit coupling rest on a further run, with no atom moved and the spins started along c. All the others leave it out.", "The hull is built from a list of measured and predicted phases of these elements, in the same method. Most of those were relaxed by a learned potential and then loosely by DFT, which in a few left the potential's cell as it was.", "In our tests the cohesive energies of 22 transition metals missed by 0.4 eV per atom on average, and a compound carries its elements' errors in proportion.", "The states at the Fermi level are averaged over about 0.1 eV.", "A label such as Ni1 counts that element's sites, in the structure's order.", "The formation energy is relative to ferromagnetic fcc Ni, fcc Ir and hcp Zn.", "Our list of phases has no other structure of this formula, so none was compared.", "The magnetic orders were compared without spin–orbit coupling, which is strong on Ir, and can change which is lowest.", "r²SCAN can give a metal moments that are too large, or that the real one lacks, and can choose the wrong order."], "values": {"formation_energy_eV_per_atom": -0.059, "energy_above_hull_meV_per_atom": 9, "cohesive_energy_eV_per_atom": 4.62, "band_gap_eV": 0.0, "states_at_fermi_level_per_eV_per_atom": 0.78, "unenhanced_sommerfeld_coefficient_mJ_per_K2_per_mol_of_atoms": 1.83, "density_g_per_cm3": 11.18, "volume_Å3_per_atom": 11.33, "magnetic_order": "ferromagnetic", "kind_of_order_is_decided_in_this_method": true, "net_moment_μB_per_formula_unit": 4.76, "formation_energy_with_spin_orbit_eV_per_atom": -0.063, "band_gap_with_spin_orbit_eV": 0.0, "states_at_fermi_level_with_spin_orbit_per_eV_per_atom": 0.8, "dimensions_of_bonding": 3, "is_polar": false, "nearest_neighbours_Å": {"Ni–Ni": 2.51, "Ni–Zn": 2.51, "Ni–Ir": 2.53}, "neighbours": {"Ni1": "8 Ni at 2.53 Å and 4 Ir at 2.53 Å [cuboctahedron]", "Ni2": "8 Ni at 2.51 Å and 4 Zn at 2.53 Å [cuboctahedron]", "Ni3": "8 Ni (2 at 2.51 and 6 at 2.53 Å), 2 Zn at 2.51 Å and 2 Ir at 2.53 Å [cuboctahedron]", "Ir": "12 Ni at 2.53 Å [cuboctahedron]", "Zn": "12 Ni (8 at 2.51 and 4 at 2.53 Å) [cuboctahedron]"}, "shortest_distances_of_other_pairs_Å": {"Ir–Zn": 3.54, "Ir–Ir": 3.58, "Zn–Zn": 3.58}, "lowest_mixture_of_other_formulas": [{"formula": "Ni", "share_of_atoms": 0.5}, {"formula": "NiIr", "space_group": "I4_1/amd", "share_of_atoms": 0.25, "formation_energy_eV_per_atom": -0.021, "structure_is_from": "Alexandria"}, {"formula": "NiZn", "space_group": "P4/mmm", "share_of_atoms": 0.25, "formation_energy_eV_per_atom": -0.254, "structure_is_from": "the Materials Project"}], "energy_above_that_mixture_meV_per_atom": 9}, "structure": {"cell": {"a": 3.578, "c": 7.076}, "sites": [["Ni", "1a", 0, 0, 0], ["Ni", "1b", 0, 0, 0.5], ["Ni", "4i", 0, 0.5, 0.2521], ["Ir", "1c", 0.5, 0.5, 0], ["Zn", "1d", 0.5, 0.5, 0.5]], "relaxed_in": "r²SCAN", "before_relaxation": {"source": "a calculated one from the Alexandria database", "space_group": "P4/mmm", "cell": {"a": 3.607, "c": 7.178}, "sites": [["Ni", "1a", 0, 0, 0], ["Ni", "1b", 0, 0, 0.5], ["Ni", "4i", 0, 0.5, 0.251], ["Ir", "1c", 0.5, 0.5, 0], ["Zn", "1d", 0.5, 0.5, 0.5]]}}, "run_times": {"relaxation_and_ground_state": ["The learned potential PET-OMat, first guess at the structure, which DFT may not use (8 atoms): 11 s on 4 vCPUs (AMD EPYC).", "r²SCAN single point, 13 runs (8 atoms): from 8 s (100 k-points, spin-polarised) to 27 s (968 k-points, spin-polarised) on 4 vCPUs (AMD EPYC), summing to 3.3 min.", "r²SCAN relaxation (8 atoms, 432 k-points, spin-polarised, 5 steps): 11 s on 16 vCPUs (AMD EPYC).", "r²SCAN relaxation (8 atoms, 432 k-points, 6 steps): 18 s on 4 vCPUs (AMD EPYC).", "r²SCAN single point with band energies (8 atoms, 968 k-points, bands at 234 k-points, spin-polarised): 17 s on 16 vCPUs (AMD EPYC).", "r²SCAN single point with density of states (8 atoms, 216 k-points, 1,728-point k-mesh for the density of states, spin-polarised): 15 s on 16 vCPUs (AMD EPYC).", "r²SCAN+SOC single point with density of states (8 atoms, 216 k-points, 1,728-point k-mesh for the density of states): 27 s on 16 vCPUs (AMD EPYC).", "Together these used 34 vCPU-minutes."]}}